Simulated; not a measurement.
{"molecule": "SiO(OH)", "what": "The cross section and rate for the ionisation of hydroxooxosilicon by electrons, with its polarisability, in the gas", "formula": "HO2Si", "ligands": {"OH": "hydroxo"}, "about": "Each species is calculated as one molecule in vacuum, in its lowest form found. Molecules are chosen to fill series, and some have never been made.", "series": ["The ions of MO(OH), in the gas", "The ions of Si(O)X, in the gas", "The ions of SiO(OH)ₙ, in the gas"], "method": {"structure": "The lowest form found of the neutral, a doublet, from starts that the learned potential OrbMol-v2 proposed. It was relaxed in ωB97X-D3(BJ), in PySCF.", "cross_section": "The binary-encounter-Bethe (BEB) model of Kim and Rudd (Phys. Rev. A 50, 3954), a formula with no fitted constant, on the binding and kinetic energies of Hartree–Fock orbitals from PySCF 2.15.1. Those are in def2-TZVP. The level with the largest share (97%) of the orbital that ωB97X-D3(BJ)'s ion lacks is moved to ωB97M-V's vertical ionisation energy, as is any that lies above that, and the others keep Hartree–Fock's energies, which are often too deep. The rates depend strongly on those levels, so they're rougher than the peak. It's the total over all the ions that a collision gives, but leaves out excitation followed by autoionisation. Orbitals of like energies are listed together. Atoms beyond Ne have that basis uncontracted, and SBKJC core potentials, after Huo and Kim (Chem. Phys. Lett. 319, 576). Ionisation from those cores is left out.", "on_G₀W₀'s_levels": "The same sum, on ωB97X-D3(BJ)'s orbitals in that basis, with their binding energies from PySCF's G₀W₀ (density-fitted, by analytic continuation), and with no level moved. Each estimates a band of the photoelectron spectrum, without spin–orbit coupling, though beyond about 20 eV a real band often breaks up into satellites. Levels that DFT puts deeper than 40 eV only keep DFT's energies, and are marked so. A level's make-up is Löwdin's, in the free atoms' orbitals. Each spin has levels of its own, which only roughly stand for the ion's multiplets.", "dipole_and_polarisability": "ωB97M-V without its VV10 term, in PySCF, with all electrons in x2c-TZVPPall and diffuse functions. The polarisability is the electronic part alone, from the dipole in small static fields."}, "checks_against_measurements": ["On 13 measured peak cross sections of main-group molecules (etchants, CO2 and halides of Si, Ga, Ge and Sn), BEB on Hartree–Fock's levels is off by a mean of 1.54 Å² (20.6%), and it misses the limits that were set beforehand (20% in values, 50% in their differences, and 85% of those with the right sign). Its mean signed error is -9.8%, and its largest is 3.71 Å². Its differences between related molecules are 38% off, and 10 of the 11 that are clearly not zero have the right sign. On those 13, BEB on G₀W₀'s levels is off by 22.7%, and misses the limits too. On 7 more (alcohols, oxides of nitrogen and C2H2), which are too few to judge, the two are off by 12.5% and 20.6%, or 16.1% and 19.5% with a rough value for SiMe4.", "The rates, and the cross sections away from the peak, aren't checked.", "On 240 measured photoelectron bands up to 20 eV, of 50 small closed-shell molecules with no metal (matched in order), G₀W₀ is off by a mean of 0.24 eV (1.6%) and at most 1.0 eV, which passes the limit of 3% that was set beforehand. On 58 measured first bands of closed shells, many with heavy atoms, G₀W₀ is off by a mean of 0.15 eV (1.3%) and at most 0.5 eV, which passes the limit of 3% that was set beforehand. Radicals' aren't checked.", "On 16 measured polarisabilities (of hydrides, halides, three metallocenes and OsO4), ωB97M-V is off by a mean of 0.31 Å³ (3.6%), which passes the limit of 6% that was set beforehand, as do its trends. It had no case like this one, so this counts as unchecked."], "vertical_ionisation_energy_eV": {"ωB97M-V": 10.22, "PBE0-D3(BJ)": 10.34, "r²SCAN-D4": 10.31, "B2GP-PLYP-D3(BJ)": 10.17, "CCSD(T)": 10.07}, "Hartree–Fock_orbitals_[binding_eV,kinetic_eV,electrons]": [[11.3, 33.6, 1, "moved to the ionisation energy"], [12.2, 49.3, 1], [12.6, 51.6, 2], [13.2, 53.1, 1], [14.2, 57.4, 1], [15.8, 54.6, 3], [17.2, 55.7, 2], [20.8, 47.4, 1], [21.6, 45.4, 1], [33.5, 71.9, 1], [34.4, 73.8, 1], [37.9, 71.1, 2], [559.6, 794.5, 4]], "BEB_cross_section_Å²": {"12 eV": 0.11, "15 eV": 0.575, "20 eV": 1.7, "30 eV": 3.53, "50 eV": 5.2, "70 eV": 5.71, "100 eV": 5.75, "200 eV": 4.81, "500 eV": 2.94, "1000 eV": 1.81}, "its_peak": {"eV": 86, "Å²": 5.79}, "BEB_rate_coefficient_for_Maxwellian_electrons_m³_per_s": {"kT = 2 eV": {"value": 8.7e-17, "with_the_methods'_highest_and_lowest_ionisation_energies": [8.4e-17, 9.2e-17]}, "kT = 3 eV": {"value": 8.2e-16, "with_the_methods'_highest_and_lowest_ionisation_energies": [8e-16, 8.5e-16]}, "kT = 5 eV": {"value": 6.1e-15, "with_the_methods'_highest_and_lowest_ionisation_energies": [6e-15, 6.2e-15]}, "kT = 10 eV": {"value": 3.5e-14, "with_the_methods'_highest_and_lowest_ionisation_energies": [3.5e-14, 3.5e-14]}}, "on_G₀W₀'s_levels": {"G₀W₀_levels_[binding_eV,kinetic_eV,electrons,make-up]": [[10.4, 37.0, 1, "36% O 2p, 34% Si 3s"], [11.6, 52.9, 2, "85% O 2p"], [12.0, 54.8, 2, "86% O 2p"], [13.1, 56.8, 1, "81% O 2p"], [14.2, 53.9, 2, "82% O 2p"], [14.4, 53.3, 1, "86% O 2p"], [15.6, 56.2, 2, "79% O 2p"], [19.6, 47.6, 1, "71% O 2p"], [20.0, 46.1, 1, "68% O 2p"], [28.5, 73.1, 1, "77% O 2s"], [29.2, 74.5, 1, "77% O 2s"], [32.9, 71.4, 2, "73% O 2s"], [523.3, 793.9, 4, "100% O 1s", "DFT's"]], "BEB_cross_section_Å²": {"12 eV": 0.118, "15 eV": 0.765, "20 eV": 2.13, "30 eV": 4.12, "50 eV": 5.93, "70 eV": 6.45, "100 eV": 6.44, "200 eV": 5.34, "500 eV": 3.25, "1000 eV": 1.99}, "its_peak": {"eV": 83, "Å²": 6.51}, "BEB_rate_coefficient_for_Maxwellian_electrons_m³_per_s": {"kT = 2 eV": 1.1e-16, "kT = 3 eV": 1e-15, "kT = 5 eV": 7.5e-15, "kT = 10 eV": 4.1e-14}, "agreement": "Its first level, at 10.40 eV, is 2% above ωB97M-V's vertical ionisation energy. Its peak is 12% above that on Hartree–Fock's levels, and its rate at kT = 3 eV is 26% above theirs."}, "in_ωB97M-V": {"dipole_moment_D": 2.81, "mean_polarisability_Å³": 5.32}, "atoms_in_ωB97X-D3(BJ)_Å": "Si 0.000 0.000 0.000; O 1.451 0.451 0.132; O -0.942 0.097 -1.329; H -0.540 0.479 -2.119", "run_times": ["ωB97X-D3(BJ) relaxations of a neutral species, with its vibrations, and its single points in four functionals and with spin–orbit coupling, and its ions at that structure, its Hartree–Fock orbitals and its dipole in small fields, in PySCF (4 atoms): 190 s on 4 vCPUs (AMD EPYC).", "ωB97X-D3(BJ) single points of a neutral and its cation, with the neutral's Hartree–Fock orbitals and G0W0 levels, in PySCF (4 atoms): 33 s on 4 vCPUs (AMD EPYC)."]}